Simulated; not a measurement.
{"formula": "MgHg2Te3", "space_group": "Cc", "property": "surface energy and band edges", "of": {"face": "(0 1 0)", "terminations": ["Hg2Te2, with MgHgTe2 at 2.30 Å beneath it as cut", "MgHgTe2, with MgHgTe2 at 2.28 Å beneath it as cut"]}, "method": {"name": "r²SCAN+rVV10 on a slab, with HSE06 for the band edges that are marked so", "program": "dft", "known_error": "In our tests on ten faces, ionisation energies were on average 0.4 eV off in HSE06 and 0.8 in r²SCAN, and up to 1.1 and 1.7 too low (MgO), and seven faces' affinities 0.3 and 0.4 eV off on average, and up to 0.9 and 1.2; the surface energy is untested."}, "notes": ["The cut breaks 5.0 Hg–Te (2.82 to 2.83 Å) and 1.7 Mg–Te (2.78 Å) bonds per nm², for the two new faces together.", "The slab's two sides differ, so its energy and stress are their means, and any pair of numbers is in the order of the terminations.", "The slab is bare and stoichiometric. A learned potential (PET-OMat) chose its cut and starting positions, from which r²SCAN+rVV10 relaxed it, with its middle held. A reconstruction may have been missed.", "The remaining notes are on the crystal's structure and ground state.", "The ground state's two gaps alone don't show whether spin–orbit coupling has inverted the bands.", "Without spin–orbit coupling, a narrow gap in r²SCAN+rVV10 of a compound of Sb, Te, Hg or Tl can be too wide as well as too narrow.", "With spin–orbit coupling a gap in r²SCAN+rVV10 is usually too narrow, unless the bands are inverted, so it needn't be nearer the real one than the gap without."], "caution": "Some of these results are doubtful; see the notes after them.", "structure": {"cell": {"a": 7.952, "b": 13.764, "c": 7.976, "beta": 109.63}, "sites": [["Mg", "4a", 0, 0.0832, 0], ["Hg", "4a", 0.0017, 0.4171, 1.0021], ["Hg", "4a", 0.0029, 0.2491, 0.504], ["Te", "4a", 0.3723, 0.0841, 0.1258], ["Te", "4a", 0.3799, 0.252, 0.6274], ["Te", "4a", 0.3798, 0.4196, 0.1303]], "relaxed_in": "r²SCAN+rVV10", "starting_structure": "a calculated one from the Open Quantum Materials Database", "slab": {"atoms": 36, "thickness_A": 20.6, "surface_cell": {"a": 7.95, "b": 7.98, "gamma": 109.6}}}, "values": {"mean_surface_energy_J_per_m2": 0.3, "ionisation_energy_eV": [5.43, 5.42], "electron_affinity_eV": [4.76, 4.75], "ionisation_energy_hse06_eV": [5.65, 5.64], "electron_affinity_hse06_eV": [4.6, 4.59], "mean_tensile_surface_stress_averaged_over_directions_N_per_m": 0.3, "outer_atoms_move_out_from_slab_middle_A": [{"Te": 0.23, "Hg": -0.63}, {"Te": 0.23, "Hg": -0.61, "Mg": -0.6}]}, "ground_state": {"method": "r²SCAN+rVV10", "program": "dft", "energy_above_hull_meV_per_atom": 13, "magnetic_order": "none"}, "notes_on_the_results": {"notes": ["The values leave out spin–orbit coupling, which takes the crystal's gap from 0.67 to 0.43 eV, and can move both band edges. If it inverts the bands, the real face may have states that cross the gap.", "Another cut of this face gives 0.36 J/m²."]}, "run_times": {"this_property": ["The learned potential PET-OMat, first guess at the structure, which DFT may not use (12 atoms): 6 s on 4 vCPUs (Intel Xeon).", "The learned potential PET-OMat, screening and relaxations of candidate slabs, 3 runs (at most 128 atoms): from 54 s (1 face) to 6.2 min (15 faces) on 16 vCPUs, summing to 8.3 min.", "r²SCAN+rVV10 single point, 20 runs: from 22 s (24 atoms, 9 k-points, cell with vacuum) to 8.8 min (96 atoms, 21 k-points, cell with vacuum) on 16 vCPUs (AMD EPYC), summing to 39 min.", "r²SCAN+rVV10 single point, 4 runs: from 28 s (12 atoms, 80 k-points) to 1.8 min (24 atoms, 16 k-points, cell with vacuum) on 4 vCPUs, summing to 3.9 min.", "r²SCAN+rVV10 single point (24 atoms, 16 k-points, cell with vacuum): 4 s on one H100 GPU.", "r²SCAN+rVV10 relaxation in a fixed cell, 8 runs (cell with vacuum): from 25 s (24 atoms, 9 k-points, 4 steps) to 3.7 min (96 atoms, 3 k-points, 6 steps) on 16 vCPUs (AMD EPYC), summing to 13 min.", "r²SCAN+rVV10 relaxation in a fixed cell (24 atoms, 9 k-points, cell with vacuum, 6 steps): 2.8 min on 4 vCPUs (Intel Xeon Platinum 8488C).", "r²SCAN+rVV10 single point with band energies, 4 runs (cell with vacuum): from 89 s (36 atoms, 16 k-points, bands at 20 k-points) to 7.0 min (96 atoms, 8 k-points, bands at 11 k-points) on 16 vCPUs (AMD EPYC), summing to 14 min.", "r²SCAN+rVV10 single point with band energies, 2 runs (12 atoms, bands at 1 k-point): 29 s (36 k-points) and 44 s (60 k-points) on 4 vCPUs (AMD EPYC).", "HSE06 single point with band energies (12 atoms, 36 k-points, bands at 1 k-point): 2.7 min on 32 vCPUs (Intel Xeon).", "HSE06 single point, 3 runs (24 atoms, 9 k-points, cell with vacuum): 16 to 21 min each on 16 vCPUs (AMD EPYC), summing to 58 min.", "HSE06 single point (60 atoms, 3 k-points, cell with vacuum): 94 min on 32 vCPUs (Intel Xeon).", "Together these used 87 vCPU-hours and 4 s of an H100.", "These runs were for 6 cuts of its faces together."]}}